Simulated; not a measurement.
{"material": "amorphous SiO₂/largely crystalline HfO₂ with an oxide layer of 75% Ce and 25% Sr", "family": "dipole layers between amorphous silica and largely crystalline hafnia", "design": {"dopant": "Sr", "codopant": "Ce", "share": 75}, "added_cations_1e14_per_cm2": {"Ce": 5.44, "Sr": 1.81}, "method": "Learned potentials made this structure. NEP89 quenched the two films, and PET-MAD relaxed them, and then, with every mass set to 25 u, melted the middle of the stack at 5000 K, held it at 3200 K for 4.5 ps, cooled it to 1400 K in 9 ps and then to 100 K, and relaxed it. r²SCAN at 500 eV (PAW, Γ point, dipole correction) then relaxed it for up to 12 steps, towards 0.12 eV/Å. Atoms tagged 0 stayed where the potentials put them, and those tagged 2 moved as one body. The undoped stacks' and crystalline oxides' values were calculated beforehand in the DFT code, with the same PAW files. A threshold shift is the vacuum step of a blank, which is the same stack with a layer of HfO₂, less this stack's.", "check_against_measurements": "This method missed its check: for six elements, differences between mean shifts were 0.32 V off, where 0.25 was allowed and predicting no change gives 0.44. That supports a large change's direction, and not its size. The other quantities are unchecked. No measured shift was compared for Ce. Measured with Sr alone, in other stacks: the most negative of five caps of unknown dose (Kirsch et al., Applied Physics Letters, 2008), whose shifts were 0.25 to 0.6 V in size (Sivasubramani et al., VLSI Symposium 2007).", "limits": "There is no silicon channel, gate metal or fixed charge, and the layer was put at the interface by hand. The potentials have no explicit long-range electrostatics. PET-MAD's energies favour large dipoles more than r²SCAN's do, so it probably exaggerates differences between layers. The slab's free faces can set its gap. The melt's height is fixed by an assumed volume for each oxide, which the added thickness mostly repeats.", "note": "This is one small glass. Its step scatters from glass to glass by 0.6 to 1.2 V, depending on the layer, so only the mean of many is a prediction. A state's shares are as the DFT code divides it among the atoms, and another division would give other shares.", "zero_of_the_shifts": "The blank only adds HfO₂ to HfO₂, which should shift nothing, yet its vacuum step lies 0.26 ± 0.05 V from that of the stack with no layer, for an unknown cause. So the zero of these shifts is unsure by about that much, and those from the blank were mostly more negative than the measured ones.", "threshold_shift_of_all_cells_V": {"mean": -0.599, "standard_error": 0.063, "cells": 122, "mean_from_the_stack_with_no_layer": -0.347}, "r2SCAN": {"vacuum_step_hafnia_less_silica_eV": -0.55, "slab_gap_eV": 0.769, "highest_filled_state_shares": {"O": 0.95, "Si": 0.0, "Hf": 0.05, "Sr": 0.0, "Ce": 0.0}, "lowest_empty_state_shares": {"O": 0.05, "Si": 0.0, "Hf": 0.0, "Sr": 0.0, "Ce": 0.94}, "threshold_shift_V": -0.198, "largest_force_left_eV_per_angstrom": 0.62, "dopants": {"Ce": {"effective_coordination_number": 4.38, "oxygen_bond_angstrom": 2.203, "share_of_its_oxygens_on_Si": 0.33, "share_of_its_oxygens_on_Hf": 0.74}, "Sr": {"effective_coordination_number": 5.99, "oxygen_bond_angstrom": 2.572, "share_of_its_oxygens_on_Si": 0.58, "share_of_its_oxygens_on_Hf": 0.5}}, "Si_O_Si_bridges": 42, "oxygens_on_one_Si": 13, "O_O_bonds": 0}, "structure_from_the_learned_potentials": {"cell_angstrom": [10.5, 10.5, 29.0], "elements": "O Si Si O Si Si O O O O O O O O Si Si O Si O O Si O Si O O O O O O O O O Si Si Si Si O Si O O O O O O O O O Si Si Si O O Si O Si Si Si O O Si O Si O O O O O O O O Si O O O O Hf O Hf Hf O O Hf O O Hf O O O O O O O O O Hf O O O O Hf Hf O Hf Hf Hf O O Hf O Hf O O Hf Hf Hf O Hf O Hf Hf O Hf O O O O O O O O O O O O Hf O O Hf O O Hf Hf O O O Sr O O Sr Ce O Ce O O Ce O O O O Ce O Ce O O Ce O", "tags": "0011110101001001111010101000011110000011100111111000010001011110000010012121122121112112222211121212122112222122222112121111111221211112222112121111111111111111111111", "positions_angstrom": [[3.792, 8.636, 7.639], [7.759, 6.128, 5.906], [9.837, 1.054, 9.388], [7.884, 9.196, 11.876], [10.441, 8.797, 8.889], [1.691, 10.191, 10.991], [2.529, 9.743, 5.71], [4.056, 5.134, 9.834], [0.84, 8.974, 7.513], [9.709, 7.364, 8.925], [9.82, 1.981, 8.041], [0.315, 0.647, 6.021], [0.87, 8.887, 10.238], [5.934, 2.507, 5.615], [5.158, 8.145, 8.38], [6.697, 10.192, 11.544], [7.936, 3.7, 11.905], [3.136, 1.333, 9.023], [10.48, 8.969, 14.064], [5.305, 6.587, 7.998], [0.697, 10.454, 14.048], [7.894, 6.068, 7.517], [5.028, 6.287, 15.824], [7.062, 10.428, 5.57], [6.397, 2.611, 9.981], [6.581, 5.103, 5.458], [7.075, 1.338, 7.768], [5.059, 8.904, 5.332], [7.426, 7.683, 5.497], [4.906, 8.303, 9.96], [2.755, 8.928, 11.67], [4.28, 3.568, 11.857], [8.523, 5.2, 11.498], [0.003, 4.905, 6.045], [1.467, 10.311, 6.794], [2.9, 5.617, 5.839], [6.392, 8.9, 7.638], [5.436, 4.038, 5.923], [9.422, 8.705, 18.007], [7.358, 1.525, 15.98], [8.824, 1.713, 10.469], [0.161, 3.307, 5.892], [8.515, 2.015, 5.719], [7.372, 6.195, 12.068], [1.861, 10.388, 15.224], [0.722, 0.916, 10.193], [2.91, 2.838, 9.531], [7.512, 2.345, 11.141], [6.091, 1.32, 9.016], [7.073, 1.446, 6.149], [10.377, 5.223, 7.644], [4.625, 1.343, 8.347], [3.629, 8.592, 6.003], [8.728, 5.151, 9.874], [6.535, 8.962, 5.999], [9.963, 1.967, 6.421], [4.356, 5.309, 8.263], [1.842, 4.472, 11.253], [9.2, 5.596, 5.324], [3.232, 3.957, 10.649], [3.09, 0.347, 10.307], [4.299, 8.511, 11.468], [9.397, 10.045, 8.93], [1.372, 5.433, 5.371], [4.016, 4.548, 5.252], [2.956, 5.472, 7.464], [5.168, 4.098, 7.538], [2.117, 0.875, 7.868], [9.634, 0.672, 17.451], [3.246, 7.139, 5.431], [9.157, 5.873, 8.496], [6.847, 1.246, 12.19], [4.155, 7.458, 23.748], [1.104, 5.805, 16.567], [0.657, 10.272, 23.703], [2.234, 10.24, 19.649], [5.75, 7.016, 19.052], [0.657, 3.653, 22.213], [4.157, 8.904, 22.226], [2.69, 9.466, 17.751], [5.909, 5.068, 21.732], [6.226, 3.328, 16.133], [7.578, 3.732, 20.085], [5.887, 2.968, 18.085], [4.156, 3.652, 22.215], [9.878, 5.491, 12.307], [6.623, 8.68, 17.274], [5.909, 10.317, 21.742], [0.656, 5.018, 23.688], [7.654, 10.272, 23.703], [7.659, 5.019, 23.688], [2.407, 5.066, 21.732], [9.11, 6.814, 15.43], [10.089, 3.473, 17.888], [9.476, 2.084, 16.174], [7.654, 2.214, 23.744], [0.635, 9.114, 20.057], [7.654, 7.459, 23.747], [6.437, 0.043, 9.962], [5.906, 6.314, 23.318], [9.327, 4.382, 19.586], [4.154, 2.212, 23.746], [0.657, 8.906, 22.228], [3.21, 0.788, 16.578], [7.826, 7.705, 18.544], [2.407, 2.538, 21.931], [9.407, 7.791, 21.937], [7.656, 8.905, 22.227], [9.405, 10.318, 21.747], [9.488, 10.312, 19.324], [5.906, 7.791, 21.935], [2.406, 10.319, 21.744], [9.406, 6.313, 23.318], [9.405, 1.071, 23.327], [2.406, 6.314, 23.318], [8.89, 5.906, 18.354], [1.704, 2.852, 18.69], [0.656, 2.214, 23.743], [2.279, 4.312, 15.906], [5.906, 1.067, 23.325], [4.686, 0.118, 15.038], [4.688, 8.61, 18.19], [0.692, 3.878, 20.134], [4.065, 9.229, 20.027], [4.266, 2.477, 15.837], [2.496, 2.437, 13.725], [6.054, 6.688, 14.608], [9.405, 2.539, 21.933], [4.16, 10.27, 23.7], [4.298, 3.352, 20.148], [4.157, 5.018, 23.689], [5.08, 0.095, 17.628], [3.158, 1.395, 18.712], [7.67, 0.919, 19.428], [9.676, 5.222, 16.43], [9.407, 5.066, 21.731], [5.904, 2.539, 21.932], [7.655, 3.653, 22.214], [2.407, 7.792, 21.936], [8.194, 3.849, 16.077], [6.412, 10.288, 15.997], [2.406, 1.069, 23.326], [1.737, 2.311, 16.696], [0.656, 7.458, 23.747], [4.221, 7.425, 16.624], [1.536, 6.818, 12.122], [10.2, 1.221, 14.426], [7.882, 8.865, 20.08], [0.791, 8.335, 16.45], [5.427, 5.35, 12.928], [1.726, 5.032, 13.878], [4.429, 1.862, 13.555], [0.707, 1.131, 19.487], [0.125, 3.742, 15.277], [5.798, 1.429, 19.653], [7.466, 9.382, 14.629], [4.287, 7.047, 12.187], [5.258, 9.659, 12.147], [3.95, 5.301, 15.084], [8.38, 7.893, 13.683], [1.232, 0.198, 12.513], [5.117, 4.876, 19.085], [2.971, 4.332, 17.886], [5.898, 3.509, 14.06], [0.714, 3.535, 13.068], [5.855, 5.281, 16.839]]}, "structure_after_r2SCAN": {"cell_angstrom": [10.5, 10.5, 29.0], "elements": "O Si Si O Si Si O O O O O O O O Si Si O Si O O Si O Si O O O O O O O O O Si Si Si Si O Si O O O O O O O O O Si Si Si O O Si O Si Si Si O O Si O Si O O O O O O O O Si O O O O Hf O Hf Hf O O Hf O O Hf O O O O O O O O O Hf O O O O Hf Hf O Hf Hf Hf O O Hf O Hf O O Hf Hf Hf O Hf O Hf Hf O Hf O O O O O O O O O O O O Hf O O Hf O O Hf Hf O O O Sr O O Sr Ce O Ce O O Ce O O O O Ce O Ce O O Ce O", "tags": "0011110101001001111010101000011110000011100111111000010001011110000010012121122121112112222211121212122112222122222112121111111221211112222112121111111111111111111111", "positions_angstrom": [[3.792, 8.636, 7.639], [7.759, 6.128, 5.906], [9.826, 1.025, 9.349], [7.926, 9.053, 11.614], [10.443, 8.794, 8.878], [1.72, 10.276, 10.936], [2.529, 9.743, 5.71], [4.048, 5.144, 9.837], [0.84, 8.974, 7.513], [9.727, 7.348, 8.974], [9.82, 1.981, 8.041], [0.315, 0.647, 6.021], [0.884, 8.945, 10.213], [5.934, 2.507, 5.615], [5.158, 8.145, 8.38], [6.73, 10.095, 11.474], [8.08, 3.592, 11.897], [3.129, 1.41, 8.976], [10.535, 8.847, 13.673], [5.305, 6.587, 7.998], [0.619, 10.389, 13.863], [7.894, 6.068, 7.517], [4.892, 6.152, 15.592], [7.062, 10.428, 5.57], [6.385, 2.577, 10.049], [6.581, 5.103, 5.458], [7.075, 1.338, 7.768], [5.059, 8.904, 5.332], [7.426, 7.683, 5.497], [4.893, 8.277, 9.951], [2.77, 9.034, 11.606], [3.882, 3.458, 11.735], [8.381, 5.16, 11.416], [0.003, 4.905, 6.045], [1.467, 10.311, 6.794], [2.9, 5.617, 5.839], [6.392, 8.9, 7.638], [5.436, 4.038, 5.923], [9.502, 8.752, 17.644], [7.224, 1.441, 15.648], [8.803, 1.624, 10.432], [0.161, 3.307, 5.892], [8.515, 2.015, 5.719], [7.091, 6.026, 11.838], [1.746, 10.349, 15.055], [0.714, 0.936, 10.142], [2.775, 2.951, 9.295], [7.536, 2.255, 11.169], [6.087, 1.318, 9.02], [7.073, 1.446, 6.149], [10.377, 5.223, 7.644], [4.625, 1.343, 8.347], [3.629, 8.592, 6.003], [8.695, 5.08, 9.819], [6.535, 8.962, 5.999], [9.963, 1.967, 6.421], [4.356, 5.309, 8.263], [1.635, 4.651, 10.988], [9.2, 5.596, 5.324], [3.012, 4.02, 10.471], [3.113, 0.536, 10.342], [4.279, 8.498, 11.443], [9.383, 10.022, 8.886], [1.372, 5.433, 5.371], [4.016, 4.548, 5.252], [2.956, 5.472, 7.464], [5.168, 4.098, 7.538], [2.117, 0.875, 7.868], [9.447, 0.73, 17.217], [3.246, 7.139, 5.431], [9.157, 5.873, 8.496], [6.918, 1.111, 12.185], [4.113, 7.42, 23.377], [0.912, 5.674, 16.271], [0.616, 10.234, 23.332], [2.219, 10.106, 19.335], [5.85, 6.951, 18.699], [0.615, 3.614, 21.842], [4.116, 8.866, 21.855], [2.693, 9.374, 17.432], [5.868, 5.029, 21.36], [6.138, 3.246, 15.816], [7.516, 3.81, 19.746], [5.984, 2.872, 17.807], [4.115, 3.613, 21.844], [9.657, 5.708, 12.249], [6.61, 8.593, 16.854], [5.867, 10.279, 21.37], [0.614, 4.98, 23.317], [7.613, 10.234, 23.331], [7.617, 4.981, 23.317], [2.366, 5.028, 21.361], [8.962, 6.874, 15.273], [9.635, 3.459, 17.443], [9.265, 2.019, 15.852], [7.613, 2.176, 23.373], [0.606, 9.031, 19.722], [7.613, 7.421, 23.376], [6.388, 0.011, 9.925], [5.864, 6.276, 22.947], [9.325, 4.332, 19.196], [4.113, 2.174, 23.375], [0.615, 8.868, 21.857], [3.149, 0.674, 16.382], [7.919, 7.753, 18.118], [2.366, 2.499, 21.56], [9.365, 7.753, 21.565], [7.615, 8.867, 21.856], [9.364, 10.28, 21.375], [9.523, 10.354, 19.024], [5.864, 7.753, 21.564], [2.364, 10.28, 21.373], [9.364, 6.274, 22.947], [9.363, 1.032, 22.956], [2.365, 6.276, 22.947], [8.86, 5.914, 18.046], [2.194, 2.87, 18.694], [0.615, 2.176, 23.372], [2.148, 4.148, 15.67], [5.864, 1.028, 22.954], [4.518, 0.004, 14.742], [4.723, 8.5, 17.873], [0.684, 3.802, 19.716], [4.066, 9.07, 19.684], [4.288, 2.32, 15.611], [2.326, 2.706, 13.925], [5.896, 6.57, 14.362], [9.364, 2.501, 21.561], [4.119, 10.232, 23.329], [4.097, 3.432, 19.708], [4.116, 4.98, 23.317], [5.099, -0.029, 17.312], [3.378, 1.211, 18.569], [7.752, 1.018, 19.283], [9.489, 5.136, 16.112], [9.366, 5.028, 21.36], [5.863, 2.5, 21.561], [7.614, 3.615, 21.842], [2.366, 7.754, 21.565], [8.036, 3.835, 15.414], [6.304, 10.207, 15.628], [2.365, 1.031, 22.955], [1.845, 2.263, 16.706], [0.615, 7.42, 23.376], [4.095, 7.299, 16.383], [1.36, 6.994, 11.981], [10.018, 1.035, 14.228], [7.848, 8.902, 19.666], [0.847, 8.166, 16.171], [5.168, 5.263, 12.735], [1.5, 5.188, 13.634], [4.143, 1.79, 13.388], [0.829, 1.073, 19.134], [0.039, 3.602, 14.998], [5.828, 1.245, 19.33], [7.394, 9.346, 14.254], [4.086, 7.03, 12.124], [5.325, 9.547, 12.134], [3.848, 5.156, 14.804], [8.359, 7.787, 13.444], [1.344, 0.365, 12.445], [5.47, 4.816, 18.882], [2.911, 4.387, 17.545], [5.678, 3.363, 13.704], [0.59, 3.642, 12.846], [5.763, 5.163, 16.565]]}, "run_times": ["melt and quench of 2 cells with the learned potential PET-MAD, 64 runs (166 atoms): 2,033 to 5,588 s each on 4 vCPUs (AMD EPYC, Intel Xeon).", "r²SCAN relaxation, 128 runs (166 atoms): 487 to 14,001 s each on 16 vCPUs (AMD EPYC, Intel Xeon).", "HSE06 single point, 4 runs (166 atoms): 531 to 1,068 s each on 16 vCPUs (AMD EPYC, Intel Xeon)."]}